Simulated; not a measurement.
{"material": "amorphous SiO₂/largely crystalline HfO₂ with an oxide layer of 75% Sn and 25% Ca", "family": "dipole layers between amorphous silica and largely crystalline hafnia", "design": {"dopant": "Ca", "codopant": "Sn", "share": 75}, "added_cations_1e14_per_cm2": {"Ca": 1.81, "Sn": 5.44}, "method": "Learned potentials made this structure. NEP89 quenched the two films, and PET-MAD relaxed them, and then, with every mass set to 25 u, melted the middle of the stack at 5000 K, held it at 3200 K for 4.5 ps, cooled it to 1400 K in 9 ps and then to 100 K, and relaxed it. r²SCAN at 500 eV (PAW, Γ point, dipole correction) then relaxed it for up to 12 steps, towards 0.12 eV/Å. Atoms tagged 0 stayed where the potentials put them, and those tagged 2 moved as one body. The undoped stacks' and crystalline oxides' values were calculated beforehand in the DFT code, with the same PAW files. A threshold shift is the vacuum step of a blank, which is the same stack with a layer of HfO₂, less this stack's.", "check_against_measurements": "This method missed its check: for six elements, differences between mean shifts were 0.32 V off, where 0.25 was allowed and predicting no change gives 0.44. That supports a large change's direction, and not its size. The other quantities are unchecked. No measured shift was compared for Ca. No measured shift was compared for Sn.", "limits": "There is no silicon channel, gate metal or fixed charge, and the layer was put at the interface by hand. The potentials have no explicit long-range electrostatics. PET-MAD's energies favour large dipoles more than r²SCAN's do, so it probably exaggerates differences between layers. The slab's free faces can set its gap. The melt's height is fixed by an assumed volume for each oxide, which the added thickness mostly repeats.", "note": "This is one small glass. Its step scatters from glass to glass by 0.6 to 1.2 V, depending on the layer, so only the mean of many is a prediction. A state's shares are as the DFT code divides it among the atoms, and another division would give other shares.", "zero_of_the_shifts": "The blank only adds HfO₂ to HfO₂, which should shift nothing, yet its vacuum step lies 0.26 ± 0.05 V from that of the stack with no layer, for an unknown cause. So the zero of these shifts is unsure by about that much, and those from the blank were mostly more negative than the measured ones. This layer's mean shift is negative from the blank and positive from the stack with no layer, so the calculation doesn't show which way it moves a threshold.", "threshold_shift_of_all_cells_V": {"mean": -0.205, "standard_error": 0.081, "cells": 120, "mean_from_the_stack_with_no_layer": 0.043}, "r2SCAN": {"vacuum_step_hafnia_less_silica_eV": -0.156, "slab_gap_eV": 2.296, "highest_filled_state_shares": {"O": 0.95, "Si": 0.0, "Hf": 0.05, "Ca": 0.0, "Sn": 0.0}, "lowest_empty_state_shares": {"O": 0.59, "Si": 0.04, "Hf": 0.03, "Ca": 0.01, "Sn": 0.33}, "threshold_shift_V": -0.851, "largest_force_left_eV_per_angstrom": 0.092, "dopants": {"Ca": {"effective_coordination_number": 5.23, "oxygen_bond_angstrom": 2.3, "share_of_its_oxygens_on_Si": 0.27, "share_of_its_oxygens_on_Hf": 0.55}, "Sn": {"effective_coordination_number": 4.62, "oxygen_bond_angstrom": 2.005, "share_of_its_oxygens_on_Si": 0.45, "share_of_its_oxygens_on_Hf": 0.41}}, "Si_O_Si_bridges": 42, "oxygens_on_one_Si": 12, "O_O_bonds": 0}, "structure_from_the_learned_potentials": {"cell_angstrom": [10.5, 10.5, 29.0], "elements": "O Si O Si O O O O O O Si O Si O O O O Si O Si O O O Si O O Si O O O O Si Si Si O O Si O Si O O O O O O O Si Si Si O Si O Si Si O Si O O O O Si O Si Si O O O O O O Si O O Hf O O Hf Hf Hf Hf O Hf O O Hf O Hf Hf Hf Hf O Hf O O O Hf O O Hf Hf O O O O O O O O O O O Hf Hf O O O O O Hf O Hf Hf O Hf Hf O O O Hf O O O O O O O Hf O O O O O O O O O Ca Sn O O Sn Sn Ca O O Sn Sn O O O O Sn O O O O", "tags": "0111001110100100101001000110011000001110001100011101000001111011111110112112122221121222211112211221122221221212112122212112111222211211111212111111111111111111111111", "positions_angstrom": [[3.092, 1.121, 7.738], [0.89, 9.288, 10.48], [5.449, 5.691, 9.849], [5.342, 1.902, 11.196], [2.183, 6.984, 5.946], [3.866, 6.94, 7.987], [1.756, 2.084, 9.866], [10.113, 8.237, 10.069], [8.447, 5.87, 15.395], [9.058, 6.115, 8.656], [2.836, 0.814, 13.814], [5.565, 9.463, 7.579], [1.804, 0.98, 8.703], [0.246, 5.603, 10.528], [3.583, 2.873, 5.923], [0.832, 9.074, 6.585], [9.1, 2.067, 10.685], [8.568, 6.41, 7.145], [1.817, 9.962, 9.352], [7.041, 9.083, 8.141], [3.903, 4.361, 8.22], [0.908, 6.136, 12.978], [1.005, 6.893, 8.258], [4.42, 4.039, 6.706], [9.868, 6.897, 6.256], [4.255, 8.331, 10.565], [9.483, 0.918, 11.789], [9.535, 0.22, 5.577], [8.294, 2.97, 8.206], [9.386, 9.88, 14.765], [5.739, 2.187, 12.738], [8.001, 0.454, 6.109], [0.483, 0.132, 6.311], [3.167, 1.306, 6.132], [6.786, 10.088, 5.372], [8.024, 4.979, 6.522], [3.144, 7.422, 11.351], [7.758, 6.845, 10.658], [6.768, 5.573, 10.794], [7.524, 7.674, 7.387], [7.779, 2.079, 5.931], [0.487, 0.898, 7.758], [6.767, 9.132, 9.76], [9.601, 4.333, 12.572], [7.997, 10.326, 7.639], [5.934, 3.531, 6.913], [3.774, 6.914, 6.342], [7.944, 2.85, 9.819], [2.499, 2.563, 11.227], [1.79, 8.318, 11.376], [7.532, 3.424, 6.855], [3.477, 7.155, 12.913], [3.947, 5.738, 9.094], [5.308, 9.598, 5.982], [4.627, 8.132, 5.631], [0.841, 7.464, 6.734], [4.285, 0.281, 5.565], [6.522, 2.114, 10.106], [3.964, 10.148, 14.242], [0.23, 0.004, 11.28], [10.394, 0.632, 14.624], [4.343, 5.45, 5.878], [10.361, 6.672, 9.418], [5.48, 9.322, 10.84], [7.716, 4.34, 10.361], [1.628, 3.77, 11.847], [4.057, 2.867, 10.85], [2.976, 6.108, 10.354], [9.878, 1.462, 13.268], [1.712, 0.873, 5.5], [0.492, 4.946, 12.004], [6.495, 5.401, 12.418], [3.73, 3.061, 21.622], [6.684, 8.276, 18.051], [10.288, 1.401, 19.427], [8.93, 8.308, 23.576], [7.133, 5.023, 16.788], [10.227, 3.057, 23.204], [2.316, 8.309, 22.104], [4.979, 3.057, 23.206], [6.451, 10.057, 21.814], [9.02, 3.182, 19.464], [2.573, 1.198, 19.992], [8.979, 6.556, 21.619], [9.255, 10.096, 19.49], [8.93, 1.31, 23.576], [10.227, 6.556, 23.204], [10.228, 10.056, 23.205], [7.564, 1.307, 22.101], [8.951, 8.012, 15.255], [2.511, 8.544, 19.774], [0.982, 1.497, 17.804], [10.369, 4.783, 19.911], [8.979, 10.056, 21.619], [3.681, 8.31, 23.58], [4.225, 6.346, 19.571], [5.507, 6.403, 17.515], [3.681, 4.814, 23.58], [2.315, 4.81, 22.105], [9.132, 6.496, 19.552], [2.504, 3.074, 17.995], [0.871, 4.807, 23.627], [3.681, 1.31, 23.579], [8.93, 4.809, 23.577], [1.202, 6.559, 21.816], [0.18, 6.483, 18.047], [8.981, 3.057, 21.618], [6.124, 8.306, 23.624], [10.318, 8.274, 19.765], [6.452, 3.057, 21.816], [5.803, 1.45, 15.927], [4.978, 10.056, 23.206], [3.924, 10.124, 19.409], [7.78, 8.204, 19.935], [6.123, 1.307, 23.627], [0.494, 7.734, 15.551], [1.201, 3.057, 21.817], [1.202, 10.059, 21.816], [7.565, 4.807, 22.101], [7.885, 1.364, 19.961], [2.314, 1.308, 22.105], [1.172, 8.222, 18.3], [5.181, 9.741, 17.569], [7.564, 8.308, 22.101], [3.813, 2.953, 19.542], [0.288, 9.952, 17.945], [2.56, 4.812, 20.03], [3.73, 10.058, 21.621], [4.978, 6.556, 23.205], [6.451, 6.557, 21.814], [3.73, 6.56, 21.62], [5.014, 4.565, 19.336], [7.982, 9.858, 17.984], [0.872, 8.308, 23.628], [8.587, 7.403, 13.339], [7.706, 3.46, 17.798], [1.221, 4.768, 18.446], [2.794, 6.431, 18.086], [0.1, 1.453, 15.987], [0.872, 1.306, 23.628], [2.767, 0.167, 17.532], [6.123, 4.806, 23.626], [5.192, 4.446, 15.873], [7.28, 3.728, 14.757], [2.652, 1.349, 12.312], [10.446, 3.332, 17.876], [5.296, 8.209, 14.193], [5.473, 2.858, 14.582], [4.951, 0.33, 10.96], [7.044, 8.27, 15.883], [8.13, 5.119, 13.57], [4.208, 0.298, 16.184], [6.842, 1.292, 17.932], [6.184, 8.777, 12.203], [8.265, 10.355, 11.848], [1.936, 6.873, 14.467], [8.123, 8.426, 11.692], [7.877, 4.861, 20.045], [3.447, 2.007, 14.803], [4.997, 1.378, 19.19], [2.254, 5.199, 15.553], [3.877, 5.851, 16.455], [3.579, 7.598, 15.518], [1.442, 0.155, 14.263], [5.108, 8.205, 19.504], [7.976, 6.587, 17.86]]}, "structure_after_r2SCAN": {"cell_angstrom": [10.5, 10.5, 29.0], "elements": "O Si O Si O O O O O O Si O Si O O O O Si O Si O O O Si O O Si O O O O Si Si Si O O Si O Si O O O O O O O Si Si Si O Si O Si Si O Si O O O O Si O Si Si O O O O O O Si O O Hf O O Hf Hf Hf Hf O Hf O O Hf O Hf Hf Hf Hf O Hf O O O Hf O O Hf Hf O O O O O O O O O O O Hf Hf O O O O O Hf O Hf Hf O Hf Hf O O O Hf O O O O O O O Hf O O O O O O O O O Ca Sn O O Sn Sn Ca O O Sn Sn O O O O Sn O O O O", "tags": "0111001110100100101001000110011000001110001100011101000001111011111110112112122221121222211112211221122221221212112122212112111222211211111212111111111111111111111111", "positions_angstrom": [[3.092, 1.121, 7.738], [0.905, 9.272, 10.44], [5.434, 5.706, 9.842], [5.336, 1.828, 11.031], [2.183, 6.984, 5.946], [3.866, 6.94, 7.987], [1.72, 2.113, 9.823], [10.149, 8.197, 10.062], [8.629, 5.628, 15.238], [9.058, 6.115, 8.656], [2.838, 0.572, 13.613], [5.565, 9.463, 7.579], [1.804, 0.98, 8.703], [0.272, 5.532, 10.461], [3.583, 2.873, 5.923], [0.832, 9.074, 6.585], [9.049, 2.039, 10.659], [8.568, 6.41, 7.145], [1.844, 9.951, 9.32], [7.041, 9.083, 8.141], [3.903, 4.361, 8.22], [0.829, 6.139, 12.891], [1.005, 6.893, 8.258], [4.42, 4.039, 6.706], [9.868, 6.897, 6.256], [4.282, 8.262, 10.532], [9.45, 0.858, 11.714], [9.535, 0.22, 5.577], [8.294, 2.97, 8.206], [9.431, 9.551, 14.502], [5.837, 2.123, 12.532], [8.001, 0.454, 6.109], [0.483, 0.132, 6.311], [3.167, 1.306, 6.132], [6.786, 10.088, 5.372], [8.024, 4.979, 6.522], [3.134, 7.39, 11.288], [7.766, 6.822, 10.649], [6.742, 5.578, 10.79], [7.524, 7.674, 7.387], [7.779, 2.079, 5.931], [0.487, 0.898, 7.758], [6.771, 9.082, 9.731], [9.651, 4.201, 12.452], [7.997, 10.326, 7.639], [5.934, 3.531, 6.913], [3.774, 6.914, 6.342], [7.909, 2.818, 9.793], [2.517, 2.539, 11.172], [1.824, 8.339, 11.356], [7.532, 3.424, 6.855], [3.46, 7.006, 12.81], [3.947, 5.738, 9.094], [5.308, 9.598, 5.982], [4.627, 8.132, 5.631], [0.841, 7.464, 6.734], [4.285, 0.281, 5.565], [6.493, 2.038, 9.922], [3.953, 9.871, 13.947], [0.222, 0.005, 11.176], [10.42, 0.333, 14.443], [4.343, 5.45, 5.878], [10.37, 6.648, 9.411], [5.502, 9.266, 10.796], [7.624, 4.28, 10.396], [1.713, 3.771, 11.824], [4.064, 2.82, 10.746], [2.931, 6.085, 10.302], [9.834, 1.308, 13.217], [1.712, 0.873, 5.5], [0.522, 4.892, 11.941], [6.468, 5.452, 12.414], [3.758, 2.712, 21.242], [6.696, 7.934, 17.771], [10.341, 1.037, 19.18], [8.958, 7.958, 23.197], [7.196, 4.694, 16.532], [10.255, 2.707, 22.825], [2.344, 7.96, 21.724], [5.007, 2.708, 22.826], [6.479, 9.708, 21.435], [9.071, 2.804, 19.117], [2.593, 0.866, 19.577], [9.008, 6.206, 21.239], [9.331, 9.711, 19.127], [8.958, 0.96, 23.197], [10.255, 6.207, 22.825], [10.256, 9.706, 22.826], [7.592, 0.957, 21.721], [8.935, 7.79, 15.328], [2.572, 8.182, 19.353], [1.114, 1.128, 17.624], [10.411, 4.426, 19.598], [9.007, 9.706, 21.24], [3.709, 7.96, 23.2], [4.249, 6.013, 19.24], [5.586, 6.099, 17.186], [3.709, 4.464, 23.201], [2.343, 4.46, 21.725], [9.205, 6.131, 19.197], [2.6, 2.76, 17.634], [0.899, 4.458, 23.247], [3.709, 0.961, 23.199], [8.959, 4.459, 23.198], [1.23, 6.209, 21.436], [0.214, 6.067, 17.694], [9.009, 2.708, 21.238], [6.152, 7.957, 23.245], [10.365, 7.888, 19.363], [6.48, 2.707, 21.436], [5.941, 1.055, 15.522], [5.006, 9.707, 22.826], [3.961, 9.766, 19.049], [7.816, 7.907, 19.576], [6.151, 0.957, 23.248], [0.652, 7.616, 15.62], [1.23, 2.708, 21.438], [1.23, 9.71, 21.437], [7.593, 4.457, 21.721], [7.916, 0.973, 19.553], [2.342, 0.959, 21.725], [1.217, 7.84, 17.862], [5.292, 9.439, 17.25], [7.592, 7.958, 21.722], [3.91, 2.631, 19.167], [0.393, 9.629, 17.687], [2.625, 4.464, 19.675], [3.758, 9.709, 21.241], [5.006, 6.207, 22.825], [6.479, 6.207, 21.434], [3.758, 6.21, 21.241], [5.076, 4.256, 18.965], [8.164, 9.398, 17.49], [0.901, 7.958, 23.249], [8.649, 7.226, 13.31], [7.779, 3.086, 17.428], [1.262, 4.399, 18.138], [2.826, 6.045, 17.744], [0.19, 1.085, 15.813], [0.901, 0.957, 23.249], [2.849, -0.217, 17.189], [6.151, 4.456, 23.247], [5.179, 4.006, 15.802], [7.253, 3.656, 14.543], [2.661, 1.27, 12.175], [10.521, 2.939, 17.601], [5.314, 7.884, 14.001], [5.518, 2.603, 14.398], [4.932, 0.261, 10.84], [6.982, 7.939, 15.565], [8.192, 5.05, 13.409], [4.296, -0.005, 15.882], [6.944, 0.882, 17.545], [6.205, 8.742, 12.161], [8.249, 10.282, 11.69], [1.962, 6.773, 14.352], [8.151, 8.356, 11.772], [7.906, 4.524, 19.636], [3.495, 1.701, 14.652], [5.043, 1.045, 18.781], [2.374, 4.965, 15.106], [3.933, 5.534, 16.156], [3.627, 7.386, 15.402], [1.436, -0.13, 13.956], [5.142, 7.87, 19.186], [8.075, 6.354, 17.484]]}, "run_times": ["melt and quench of 2 cells with the learned potential PET-MAD, 64 runs (166 atoms): 2,030 to 5,473 s each on 4 vCPUs (AMD EPYC, Intel Xeon).", "r²SCAN relaxation, 126 runs (166 atoms): 122 to 878 s each on 16 vCPUs (AMD EPYC, Intel Xeon).", "HSE06 single point, 4 runs (166 atoms): 543 to 712 s each on 16 vCPUs (AMD EPYC, Intel Xeon)."]}